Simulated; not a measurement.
{"formula": "Tl4MgU3Te8", "space_group": "R-3m", "property": "magnetic ground state among collinear orders", "method": {"name": "r²SCAN+rVV10", "program": "dft", "known_error": "On compounds of Ce, Yb and the actinides in our tests, it told rightly whether a magnet has a net moment or is an antiferromagnet in 29 of 41, and gave moments to 30 of 43 that have no magnetic order. Its competing phases and elements may have used any of our builds. Put on one zero, their energies agreed within 0.13 meV per atom in nine of ten, but about one magnetic run in fifty ended in another state."}, "notes": ["The moments are spins alone, and a site's is that within a sphere whose radius is about 0.4 of its atom's shortest bond.", "A label such as Te1 counts that element's sites, in the structure's order.", "The values with spin–orbit coupling rest on a further run, with no atom moved and the spins started along c. All the others leave it out. A small change in an actinide's spin doesn't show that the coupling matters little.", "The polarisation is averaged over about 0.1 eV.", "A partly filled 5f shell has several states in r²SCAN, and a calculation can end in one that is up to 0.1 eV per atom above the lowest, with another gap and another ranking of the magnetic orders. In our tests, r²SCAN's volumes for metals with moments on uranium ran from 4% too small to 7% too large.", "The moments on uranium are the spins alone, without the orbital moment, which opposes the spin and is usually as large or larger. The real moments on uranium, and their order, may be quite different, and in many such metals they vanish.", "r²SCAN+rVV10 can give a metal moments that are too large, or that the real one lacks, and can choose the wrong order."], "caution": "Some of these results are doubtful; see the notes after them.", "values": {"magnetic_order": "ferromagnetic", "kind_of_order_is_decided_in_this_method": false, "net_moment_μB_per_formula_unit": 8.0, "magnetisation_T": 0.17, "site_moments_μB": {"U": 2.57, "Te1": -0.07, "Te2": -0.05}, "spin_polarisation_at_fermi_level_percent": 100, "whole_band_gap_of_the_insulating_spin_eV": 1.21, "with_spin_orbit": {"sizes_of_spin_moments_μB": {"U": 2.43}, "net_spin_moment_μB_per_formula_unit": 7.7}, "without_it_on_the_same_k_points": {"sizes_of_spin_moments_μB": {"U": 2.57}, "net_spin_moment_μB_per_formula_unit": 8.0}, "list_of_orders": [{"order": "parallel spins", "energy_meV_per_magnetic_atom": 0}, {"order": "spins opposed in 1/3 of the U–U pairs at 4.43 Å and 1/3 at 8.51 Å", "energy_meV_per_magnetic_atom": 24}, {"order": "spins opposed in none of the U–U pairs at 4.43 Å and all at 8.51 Å", "energy_meV_per_magnetic_atom": 29}, {"order": "spins opposed in 2/3 of the U–U pairs at 4.43 Å and 2/3 at 8.51 Å", "energy_meV_per_magnetic_atom": 53}]}, "structure": {"cell": {"a": 8.861, "c": 24.353}, "sites": [["Tl", "3a", 0, 0, 0], ["Tl", "9e", 0.5, 0, 0], ["Mg", "3b", 0, 0, 0.5], ["U", "9d", 0.5, 0, 0.5], ["Te", "6c", 0, 0, 0.2404], ["Te", "18h", 0.1629, 0.8371, 0.5714]], "relaxed_in": "r²SCAN+rVV10", "starting_structure": "a calculated one from the Alexandria database"}, "ground_state": {"method": "r²SCAN+rVV10", "program": "dft", "energy_above_hull_meV_per_atom": 1}, "notes_on_the_results": {"notes": ["By their coarse meshes of k-points, the list's energies can be several meV off.", "The magnetic order is undecided, since a further order might lie lower by a rougher run, and the search that included it couldn't be completed. The values are for the lowest of the others.", "This is the lowest state found from six collinear starts. The list's distances and energies, per U, are from rougher runs with fewer k-points, on the structure relaxed from parallel spins. The list leaves out further states, from +68 up.", "It is a half-metal, with its gap in the minority spin. DFT can miss strong correlation in the 5f bands of uranium, so the real states at the Fermi level may be quite different."]}}